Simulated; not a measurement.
{"formula": "Ca2ZrMoO6", "space_group": "P-1", "property": "altermagnetism and spin splitting", "method": {"name": "r²SCAN+U (U = 2.7 eV on Mo)", "program": "dft", "known_error": "Its classing of a given order agreed with a second analysis for all 137 antiferromagnets in our tests, so it is as sure as the calculated order and structure."}, "notes": ["The remaining notes are on the crystal's structure and ground state.", "The gap in r²SCAN+U may be too narrow, but a U on Mo or W can also open a gap in a crystal that is really a metal.", "r²SCAN+U can choose the wrong magnetic order, or give one to a crystal that really has none."], "values": {"is_altermagnet": false, "largest_spin_moment_within_a_sphere_μB": 1.08}, "structure": {"cell": {"a": 5.569, "b": 5.593, "c": 5.641, "alpha": 60.28, "beta": 60.63, "gamma": 89.71}, "sites": [["Ca", "2i", 0.2547, 0.7566, 0.5182], ["Zr", "1a", 0, 0, 0], ["Mo", "1e", 0.5, 0.5, 0], ["O", "2i", 0.1898, 0.3202, -0.0002], ["O", "2i", 0.2662, 0.7543, 0.0998], ["O", "2i", 0.3068, 0.191, 0.5028]], "relaxed_in": "r²SCAN+U (U = 2.7 eV on Mo)", "starting_structure": "a calculated one from the Alexandria database"}, "ground_state": {"method": "r²SCAN+U", "program": "dft", "energy_above_hull_meV_per_atom": 31, "magnetic_order": "antiferromagnetic"}, "notes_on_the_results": {"notes": ["In the calculated order, spins are parallel out to 5.59 Å, and opposed in all of the Mo–Mo pairs at 5.64 Å and in all at 5.66 Å. The real crystal's pattern can be another.", "It isn't an altermagnet, since a translation takes one spin's atoms to the other's, which makes the two spins' bands the same at every k-point. None of the orders that were searched is one."]}}